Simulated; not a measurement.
{"formula": "Tl4La3PuS8", "space_group": "R-3m", "property": "orbital make-up of the electronic states", "method": {"name": "r²SCAN+rVV10, with Löwdin's projections of the states", "program": "our DFT code", "known_error": "In our tests on 61 crystals, our DFT code and VASP agreed within 0.05 eV on a centre and 1 point on a share nine times in ten, but another choice of orbitals often changes a share by 10 to 60% of itself, and typically moves a centre by 0.1 eV, or by 0.3 for an early metal's d and 0.7 for a metal's p."}, "notes": ["Our DFT code projects the states on free atoms' orbitals, made orthogonal by Löwdin's method, and our own script averages over energy, so counts and shares are approximate.", "A shell's centre is the mean energy of the middle 80% of its filled states, over all its element's atoms, and its marks are the means around their 10% and 90% points. Its count includes its share of the bonds, so a formally empty shell has one too.", "Energies are from the valence-band top, and states are counted down to −12 eV, or −17 for Tl 6s, Tl 6p, La 5d, Pu 6d and S 3p. A shell may have gaps between its marks, so its centre is a mean and needn't be a level. Weight in a distant band can pull a mark far out, and the centre too.", "In reality the 5f states of Pu are much changed by spin–orbit coupling and by correlation, which are left out, so their figures are only a rough guide.", "The shares of the highest filled and the lowest empty state are means over any states that are degenerate with them. Those within 0.3 eV can differ, since a flatter band nearby can outweigh that state.", "The rest of the states lies in shells that aren't named, such as most elements' outer s, or in no orbital, as between the atoms. Most metals' empty p shells aren't projected on, so their neighbours' counts and shares take in part of that weight.", "The d shells of La and Pu are wide enough to take in part of the neighbours' states, so their weight in the filled states can be too high.", "The f shell of La is empty in the free atom, so its count is mixed in from other states, and its weight in the filled states depends much on the projection.", "These states are calculated without spin–orbit coupling, which would split Tl 6p.", "The remaining notes are on the crystal's structure and ground state.", "A partly filled 5f shell has several states in r²SCAN, and a calculation can end in one that is up to 0.1 eV per atom above the lowest, with another gap and another ranking of the magnetic orders.", "r²SCAN puts the filled 5f levels of plutonium too high and the empty ones too low, so the real gap may be much wider than r²SCAN's.", "With spin–orbit coupling a gap in r²SCAN+rVV10 is usually too narrow, so it needn't be nearer the real one than the gap without.", "r²SCAN+rVV10 can choose the wrong magnetic order, or give one to a crystal that really has none."], "caution": "The crystal's structure or ground state is in some doubt; see the notes after the results.", "values": {"filled_shells": {"Tl 6s": {"electrons_per_atom": 1.9, "centre_eV": -4.69, "lower_mark_eV": -6.1, "upper_mark_eV": -1.4}, "Tl 6p": {"electrons_per_atom": 0.9, "centre_eV": null, "lower_mark_eV": null, "upper_mark_eV": -2.2}, "La 5d": {"electrons_per_atom": 1.7, "centre_eV": null, "lower_mark_eV": null, "upper_mark_eV": -1.7}, "La 4f": {"electrons_per_atom": 0.2, "centre_eV": -2.02, "lower_mark_eV": -3.5, "upper_mark_eV": -1.1}, "Pu 6d": {"electrons_per_atom": 2.0, "centre_eV": null, "lower_mark_eV": null, "upper_mark_eV": -1.9}, "Pu 5f": {"electrons_per_atom": 5.3, "centre_eV": -0.59, "lower_mark_eV": -2.1, "upper_mark_eV": 0.0}, "S 3p": {"electrons_per_atom": 4.6, "centre_eV": -2.58, "lower_mark_eV": -4.1, "upper_mark_eV": -1.6}}, "shares_within_0.3_eV_of_the_valence_band_top_percent": {"Pu 5f": 91, "S 3p": 5, "La 5d": 1, "the rest": 1}, "shares_within_0.3_eV_of_the_conduction_band_bottom_percent": {"Pu 5f": 85, "S 3p": 6, "La 5d": 3, "Tl 6p": 3, "La 4f": 1, "the rest": 2}, "shares_of_the_highest_filled_state_percent": {"Pu 5f": 94, "S 3p": 4, "the rest": 1}, "shares_of_the_lowest_empty_state_percent": {"Pu 5f": 87, "La 5d": 6, "S 3p": 3, "Tl 6p": 2, "La 4f": 1, "the rest": 1}}, "structure": {"cell": {"a": 8.438, "c": 22.083}, "sites": [["Tl", "3a", 0, 0, 0], ["Tl", "9e", 0.5, 0, 0], ["La", "9d", 0.5, 0, 0.5], ["Pu", "3b", 0, 0, 0.5], ["S", "6c", 0, 0, 0.2365], ["S", "18h", 0.163, 0.837, 0.5686]], "relaxed_in": "r²SCAN+rVV10", "starting_structure": "a calculated one from the Alexandria database"}, "ground_state": {"method": "r²SCAN+rVV10", "program": "our DFT code", "energy_above_hull_meV_per_atom": 10, "magnetic_order": "antiferromagnetic"}, "notes_on_the_results": {"notes": ["Part of Tl 6p lies far down, among the s bands, which pull its lower mark down to −12.3 eV, and can pull its centre too, which comes out at −4.52 eV, so neither is given as a value.", "Part of La 5d lies far down, among the s bands, which pull its lower mark down to −12.2 eV, and can pull its centre too, which comes out at −3.93 eV, so neither is given as a value.", "Part of Pu 6d lies far down, among the s bands, which pull its lower mark down to −12.5 eV, and can pull its centre too, which comes out at −4.96 eV, so neither is given as a value.", "The remaining notes are on the crystal's structure and ground state.", "The ground state's moments on plutonium are the spins alone, without the orbital moments that spin–orbit coupling brings. The real moments on plutonium, and their order, may be quite different, or they may vanish.", "The ground state's band edges weren't searched for again with spin–orbit coupling, so its gap with that may be too wide."]}, "run_times": {"this_property": ["Our DFT code, r²SCAN+rVV10 single point with density of states (32 atoms, 48 k-points, 256-point k-mesh for the density of states, spin-polarised): 10 min on 16 vCPUs (Intel Xeon)."]}}